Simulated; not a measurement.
{"material": "A free film of polar orthorhombic (Pca2₁) Hf0.5Zr0.5O2 with (010) faces, 6 layers of cations thick, at its crystal's own lattice, with 1 × (3 O replaced by 2 N) on each face of the cell", "series": ["A free film of polar orthorhombic (Pca2₁) Hf0.5Zr0.5O2 with (010) faces, 6 layers of cations thick, at its crystal's own lattice, with both faces ended alike. What changes is the ending.", "A free film of a compound in the phase polar orthorhombic (Pca2₁) with (010) faces, 6 layers of cations thick, at its crystal's own lattice, with 1 × (3 O replaced by 2 N) on each face of the cell. What changes is the compound.", "A free film of Hf0.5Zr0.5O2 with faces that come from the fluorite cube's {100}, 6 layers of cations thick, at its crystal's own lattice, with 1 × (3 O replaced by 2 N) on each face of the cell. What changes is the phase and its face."], "method": "Plane-wave PAW DFT in VASP 6.6.1, with static nuclei and a 600 eV cutoff, on a neutral periodic film of Zr6Hf6O18N4 with 14 Å of vacuum and a dipole correction. It was cut from the crystal's r²SCAN+rVV10 structure (indexed on a cell of 5.248, 5.039 and 5.061 Å at 90.0°, 90.2° and 90.0°), with a face of 5.061 × 5.248 Å at 90.2°. Hf and Zr fill alternate planes, which cross the film. Energies are on a 2×2 k-mesh that is shifted off Γ. Levels are on a 2×2 one with Γ, which can miss a band's edge, and so are HSE06's energies, as differences from r²SCAN+rVV10's. One-shot HSE06 is HSE06's energy and levels on r²SCAN+rVV10's orbitals, without self-consistency. There is no vibrational energy, substrate or electrode. The learned potential PET-MAD, with an electrostatic term of ours, relaxed 636 arrangements of a face on 1 cut of the crystal, with the inside held, and then 45 whole films. It also relaxed 12 starts made from the forms that like films take at another thickness or strain, in a smaller cell or in a like compound, or from its own with Hf and Zr exchanged, or with one of its own faces on both sides. With steps from PET-MAD, r²SCAN+rVV10 relaxed 3 structures, and this is the lowest that keeps the phase. The others ended +0.06 and +0.12 eV from it. No larger cell was searched, and no other phase unless this film or a like one fell into it. Every atom was free, with no symmetry. The other functionals' values are single points on that structure and on its crystal's. By our own marks, a film keeps its phase if at most a twentieth of its middle layers' bonds break, as few are new, and as vectors they lie within 0.35 Å of the crystal's on average. A bond that moves by over 1.2 Å counts as broken.", "known_errors": ["We have no measured energy for this sort of ending.", "The crystals' ionisation energies in HSE06, one-shot or self-consistent, against 9 from photoemission on oxides and GaN: 7% off on average (our mark is 10%), and 3 are too large in size; the changes between them are 71% off (mark 50%), and 24 of 27 go the right way. This missed our marks.", "A search with twice the effort, from another seed, found a lower form, by over 0.02 J/m², in 3 of 34 films with an ending or moved ions that keep their phase. The largest gain was 0.09 J/m², or 8% of their mean surface energy.", "The records give the forms so found, but a film with no such start may have missed as much.", "In PBEsol, Quantum ESPRESSO's energies for each area differ from VASP's by 1.1% on average, in 82 of our bare films.", "On average over the 306 of our bare Hf0.5Zr0.5O2 films that had both, one-shot HSE06 differs from self-consistent HSE06 by 0.2% in the energy for each area, +0.05 eV (+0.6%) in the ionisation energy and +0.13 eV (+2.4%) in the gap."], "doubts": ["Some of these results are doubtful; see the notes after them."], "thickness_at_the_crystal's_density_nm": 1.51, "r²SCAN+rVV10_phase": "Of the 40 bonds that its middle has as cut, it has broken 0, and it has made 0 new. As vectors they lie 0.08 Å from the crystal's. The coordination there is 6.8. So it keeps its phase.", "energies": {"about": "The film's energy over that of its crystal and the gases, for the area of its two faces, so it's their mean. The cell takes up 4 NH3 and gives off 6 H2O, as free molecules at 0 K.", "surface_energy_J_per_m2": {"r²SCAN+rVV10": 5.297, "r²SCAN": 4.993, "PBEsol": 4.536, "LDA": 5.014, "one-shot HSE06": 4.568, "HSE06": 4.565, "spread_as_percent_of_the_main_value": 14}, "the_compound's_usual_phase": "monoclinic (P2₁/c)", "the_film's_energy_over_that_phase's_crystal_and_the_gases_meV_per_cation": {"r²SCAN+rVV10": 1502.4, "r²SCAN": 1434.2, "PBEsol": 1308.5, "LDA": 1428.7, "one-shot HSE06": 1328.4, "HSE06": 1327.9}, "its_own_crystal's_part_of_that_meV_per_cation": {"r²SCAN+rVV10": 38.7, "r²SCAN": 54.6, "PBEsol": 55.2, "LDA": 43.3, "one-shot HSE06": 66.1, "HSE06": 66.5}, "coverage": "3.76 × (3 O replaced by 2 N) per nm²", "energy_of_the_change_from_the_bare_film_eV": {"for": "each (3 O replaced by 2 N)", "r²SCAN+rVV10": 5.133, "r²SCAN": 5.026, "PBEsol": 4.527, "LDA": 4.956, "one-shot HSE06": 4.535, "HSE06": 4.537, "methods_agree_on_the_sign": "yes"}}, "r²SCAN+rVV10_stress": {"about": "The film's stress beyond its crystal's, as the mean of its two faces. It's positive where a face would shrink, and x is along the cell's first axis."}, "r²SCAN+rVV10_polarisation": {"cations'_mean_shift_against_the_anions_along_x_y_and_the_normal_A": {"in_the_crystal": [-0.288, 0.015, 0.0], "in_the_film's_middle": [-0.31, 0.011, -0.001]}, "about_that_shift": "The film's is the crystal's, plus the mean change in each middle cation's offset from the centre of the 8 anions that are its nearest in the unstrained crystal.", "that_shift_in_the_middle_along_the_crystal's_as_percent_of_it": 107}, "levels_eV": {"about_the_edges": "Against the vacuum beside each face. The film's own edges are its last filled and first empty levels, wherever in the film they lie. The crystal's edges are those of the bulk, placed by the mean potential at the middle layers' cations, so they leave out surface states and confinement.", "the_film's_own_edges": {"r²SCAN+rVV10": {"top": {"ionisation_energy": 6.53, "electron_affinity": 4.08}, "bottom": {"ionisation_energy": 5.15, "electron_affinity": 2.7}, "gap": 2.45}, "one-shot HSE06": {"top": {"ionisation_energy": 7.12, "electron_affinity": 3.8}, "bottom": {"ionisation_energy": 5.74, "electron_affinity": 2.41}, "gap": 3.33}, "HSE06": {"top": {"ionisation_energy": 7.11, "electron_affinity": 3.89}, "bottom": {"ionisation_energy": 5.62, "electron_affinity": 2.4}, "gap": 3.22}}, "the_crystal's_edges": {"r²SCAN+rVV10": {"top": {"ionisation_energy": 7.42, "electron_affinity": 2.84}, "bottom": {"ionisation_energy": 6.04, "electron_affinity": 1.46}, "gap": 4.57}, "one-shot HSE06": {"top": {"ionisation_energy": 8.17, "electron_affinity": 2.38}, "bottom": {"ionisation_energy": 6.79, "electron_affinity": 0.99}, "gap": 5.8}, "HSE06": {"top": {"ionisation_energy": 8.14, "electron_affinity": 2.42}, "bottom": {"ionisation_energy": 6.64, "electron_affinity": 0.93}, "gap": 5.71}}, "change_in_the_crystal's_ionisation_energy_from_the_bare_film_as_the_faces'_mean": {"r²SCAN+rVV10": -0.99, "one-shot HSE06": -1.0, "HSE06": -1.08, "methods_agree_on_the_sign": "yes"}}, "r²SCAN+rVV10_structure": {"about": "Coordinations are Hoppe's effective ones, with their weighted bond lengths. An anion's charge is Bader's, with its hydrogens'. A face's anions are those down to 1.2 Å under its outer layer of cations.", "space_group_within_0.05_A": "P1", "its_cut_leaves_two_like_faces": true, "the_crystal": {"coordination": 6.8, "bond_A": 2.139, "bader_charge_e": 2.67, "anions": ["4 O on 3 cations at 2.11 Å, -1.33 e", "4 O on 4 cations at 2.18 Å, -1.34 e"]}, "layers_of_cations_from_the_top": {"coordination": [4.8, 5.7, 6.8, 6.8, 6.5, 4.8], "bond_A": [2.077, 2.122, 2.141, 2.141, 2.156, 2.043], "bader_charge_e": [2.45, 2.57, 2.67, 2.67, 2.58, 2.38]}, "spacings_between_them_A": [2.296, 2.68, 2.332, 2.689, 2.114], "their_changes_from_the_crystal's_percent": [-2.0, -0.6, -0.5, -0.2, -9.8], "each_face's_anions_and_any_foreign_ones_inside": {"top": ["2 N on 4 cations at 2.17 Å, -1.72 e", "2 O on 2 cations at 2.02 Å, -1.30 e"], "bottom": ["1 N on 4 cations at 2.12 Å, -1.68 e", "1 O on 2 cations at 2.02 Å, -1.30 e"], "inside": ["1 N on 4 cations at 2.08 Å, -1.56 e"]}, "cell_A": [[5.061, 0.0, 0.0], [-0.019, 5.248, 0.0], [0.0, 0.0, 28.6]], "fractional_positions": {"O": "0.4908 0.7805 0.7552; 0.9931 0.2969 0.7271; 0.5082 0.7705 0.6635; 0.1151 0.3750 0.6059; 0.6206 0.1394 0.5978; 0.1153 0.8678 0.5741; 0.6092 0.6312 0.5737; 0.9996 0.2424 0.5078; 0.4902 0.2676 0.5065; 0.4893 0.7618 0.4928; 0.9988 0.7378 0.4914; 0.6251 0.1171 0.4282; 0.1123 0.3630 0.4236; 0.6203 0.6238 0.3975; 0.1275 0.8717 0.3972; 0.4978 0.7567 0.3159; 0.9994 0.7386 0.3099; 0.4831 0.2423 0.2448", "Zr": "0.7298 0.0048 0.7158; 0.7489 0.4953 0.6347; 0.7456 0.9723 0.5395; 0.7433 0.4698 0.4586; 0.7538 0.9724 0.3661; 0.7085 0.4492 0.2904", "Hf": "0.2730 0.5643 0.7129; 0.2667 0.0341 0.6335; 0.2440 0.5347 0.5413; 0.2475 0.0336 0.4592; 0.2296 0.5283 0.3636; 0.2690 0.0441 0.2914", "N": "0.4996 0.2785 0.6815; 0.0050 0.7979 0.6761; 0.4879 0.2468 0.3372; 0.9883 0.2490 0.3236"}}, "notes_on_the_results": {"doubts": ["The bare film that its change counts from is only metastable, 0.40 J/m² over one that has left the phase, in r²SCAN+rVV10."]}, "run_times": ["a crystal's r²SCAN+rVV10 relaxation in VASP, with steps from PET-MAD, 2 runs (12 atoms): 255 to 281 s each on 16 vCPUs (AMD EPYC, Intel Xeon).", "a search of the faces with the learned potential PET-MAD, 5 runs (34 to 36 atoms): 141 to 214 s each on 16 vCPUs (AMD EPYC, Intel Xeon).", "a film's r²SCAN+rVV10 relaxation in VASP, with steps from PET-MAD, 8 runs (34 to 36 atoms): 563 to 1,579 s each on 16 vCPUs (AMD EPYC, Intel Xeon).", "relaxations with the learned potential PET-MAD, 11 runs (34 to 36 atoms): 22 to 117 s each on 8 vCPUs (AMD EPYC, Intel Xeon).", "a film's single points in VASP, in r²SCAN+rVV10, r²SCAN, PBEsol and the LDA, with Bader's charges by critic2, 2 runs (34 to 36 atoms): 461 to 504 s each on 16 vCPUs (AMD EPYC, Intel Xeon).", "a film's one-shot HSE06 single point in VASP, after one in r²SCAN+rVV10, 2 runs (34 to 36 atoms): 392 to 420 s each on 16 vCPUs (AMD EPYC).", "a film's HSE06 single point in VASP, after one in r²SCAN+rVV10, 2 runs (34 to 36 atoms): 1,388 to 1,589 s each on 32 vCPUs (AMD EPYC).", "a crystal's single points in VASP, in r²SCAN+rVV10, r²SCAN, PBEsol and the LDA, with Bader's charges by critic2 (12 atoms): 218 s on 8 vCPUs (AMD EPYC).", "a crystal's one-shot HSE06 single point in VASP, after one in r²SCAN+rVV10, 3 runs (12 atoms): 122 to 210 s each on 8 vCPUs (AMD EPYC).", "a crystal's HSE06 single point in VASP, after one in r²SCAN+rVV10 (12 atoms): 890 s on 16 vCPUs (AMD EPYC).", "a crystal's single points in VASP, in r²SCAN+rVV10, r²SCAN, PBEsol and the LDA, with Bader's charges by critic2, 2 runs (12 atoms): 169 to 322 s each on 16 vCPUs (AMD EPYC).", "a crystal's HSE06 single point in VASP, after one in r²SCAN+rVV10, 2 runs (12 atoms): 929 to 1,161 s each on 32 vCPUs (AMD EPYC).", "a molecule's r²SCAN+rVV10 relaxation in VASP, and its single points in the other functionals, 2 runs (3 to 4 atoms): 344 to 457 s each on 16 vCPUs (AMD EPYC, Intel Xeon)."]}